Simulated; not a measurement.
{"formula": "In4GaSn2", "space_group": "R-3m", "property": "plasma frequency and Fermi velocity", "method": {"name": "r²SCAN", "program": "The DFT code and BoltzTraP2 26.3.1", "known_error": "In our tests on 28 metals, its plasma frequencies missed the measured ones by 13% in the median and were mostly too high, most of all in the magnets Fe and FeSn, at 1.7 and 2.6 times the measured."}, "notes": ["BoltzTraP2 interpolated the bands from 1008 irreducible k-points. The sums over the Fermi surface are at 300 K, without spin–orbit coupling. The plasma frequency is Drude's, unscreened. All electrons are taken to have one mean free path λ, which isn't calculated. Correlations that make electrons heavier are left out.", "The remaining notes are on the crystal's structure and ground state.", "r²SCAN puts grey tin, the reference for Sn, about 0.1 eV per atom too far below white tin, the metal (against the real difference in Mehl et al., arXiv:2010.07168). So a metal's formation energy can be about 0.1 eV too high for each Sn atom, as our fit to measured intermetallics also finds, with a wide scatter. That changes its energy above the hull only where elemental Sn is a competing phase."], "caution": "The crystal's structure or ground state is in some doubt; see the notes after the results.", "structure": {"cell": {"a": 4.55, "c": 31.953}, "sites": [["In", "6c", 0, 0, 0.1394], ["In", "6c", 0, 0, 0.374], ["Ga", "3a", 0, 0, 0], ["Sn", "6c", 0, 0, 0.2403]], "relaxed_in": "r²SCAN", "starting_structure": "a calculated one from the Alexandria database"}, "values": {"plasma_frequency_eV": 6.89, "rms_fermi_velocity_1e5_m_per_s": 10.7, "resistivity_times_mean_free_path_1e-16_ohm_m2": 11.6, "lowest_plasma_frequency_eV": 6.41, "highest_plasma_frequency_eV": 7.76, "resistivity_times_mean_free_path_along_best_axis_1e-16_ohm_m2": 9.53, "resistivity_times_mean_free_path_along_worst_axis_1e-16_ohm_m2": 12.9}, "ground_state": {"method": "r²SCAN", "program": "dft", "energy_above_hull_meV_per_atom": 86, "magnetic_order": "none"}, "notes_on_the_results": {"notes": ["The plasma frequency is 6.41 eV in the ab plane and 7.76 along c, with a root mean square of 6.89. On their own k-mesh, these sums have 0.43 states per eV and atom at the Fermi level.", "The resistivity times λ is 12.9 × 10⁻¹⁶ Ω m² in the ab plane and 9.53 along c, with a harmonic mean of 11.6.", "The remaining notes are on the crystal's structure and ground state.", "The crystal's relaxation moved far from the starting structure."]}, "run_times": {"this_property": ["r²SCAN single point with band energies (7 atoms, 338 k-points, bands at 50 k-points): 17 s on 4 vCPUs (AMD EPYC).", "r²SCAN single point with band energies, 6 runs (7 atoms, 338 k-points): from 8 s (bands at 144 k-points) to 22 s (bands at 1,008 k-points) on 16 vCPUs (AMD EPYC), summing to 90 s.", "BoltzTraP2, band interpolation and Boltzmann transport, 4 runs (7 atoms, 9 bands): from 16 s (50 irreducible k-points) to 27 s (1,008 irreducible k-points) on 4 vCPUs (AMD EPYC), summing to 87 s.", "Together these used 31 vCPU-minutes."]}}